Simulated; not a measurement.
{"formula": "BaCa7", "space_group": "Fm-3m", "property": "magnetic ground state among collinear orders", "method": {"name": "r²SCAN", "program": "dft", "known_error": "On metals with no moment on V to Ni or in an f shell in our tests, it told rightly whether a magnet has a net moment or is an antiferromagnet in 4 of 7, gave moments to 7 of 18 that have no magnetic order, and made weak magnets' moments several times too large. Its competing phases and elements may have used any of our builds. Put on one zero, their energies agreed within 0.13 meV per atom in nine of ten, but about one magnetic run in fifty ended in another state."}, "notes": ["The moments are spins alone, and a site's is that within a sphere whose radius is about 0.4 of its atom's shortest bond.", "A label such as Ca2 counts that element's sites, in the structure's order."], "caution": "Some of these results are doubtful; see the notes after them.", "values": {"magnetic_order": "antiferromagnetic", "kind_of_order_is_decided_in_this_method": true, "net_moment_μB_per_formula_unit": 0.0}, "structure": {"cell": {"a": 11.376}, "sites": [["Ba", "4a", 0, 0, 0], ["Ca", "4b", 0.5, 0.5, 0.5], ["Ca", "24d", 0, 0.25, 0.25]], "relaxed_in": "r²SCAN", "starting_structure": "a calculated one from the Alexandria database"}, "ground_state": {"method": "r²SCAN", "program": "dft", "energy_above_hull_meV_per_atom": 21}, "notes_on_the_results": {"notes": ["By their coarse meshes of k-points, the list's energies can be several meV off.", "Spins are opposed in half of the Ba–Ba pairs at 8.04 Å and in all at 11.38 Å. The spins form alternating (111) layers, 6.6 Å apart. DFT often gives a metal weak moments that the real one lacks, so this one's may not be real.", "This is the lowest state found from four collinear starts. The list's distances and energies, per Ba, are from rougher runs with fewer k-points, on the structure relaxed from parallel spins. With the two compared states relaxed and with the full k-points, this state lies 72 meV per Ba below parallel spins.", "In its magnetic order, a distortion strains the crystal by up to 1.1%, which is averaged out in the structure that is given."]}}